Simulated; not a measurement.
{"formula": "DyOs2Si2", "space_group": "I4/mmm", "property": "electric field gradients and quadrupole couplings", "method": {"name": "r²SCAN", "program": "our DFT code", "known_error": "These runs use's own PAW data, which differ from the ground state's."}, "notes": ["The gradients are for atoms at rest. Vzz is the tensor's principal value of largest size. A coupling is the size of eQVzz/h, for the isotope's tabulated quadrupole moment Q (Stone, IAEA, INDC(NDS)-0833, 2021).", "Spin–orbit coupling is left out, which can move the gradients at and beside Os. In our tests it moved some heavy elements' by next to nothing, and Bi's in Bi₂Se₃ by over half.", "We haven't compared a gradient at Os with measurement, so the known error doesn't cover it.", "In our tests on five metals of lanthanides with 4f in the core, each relaxed in both codes, our DFT code's and VASP's gradients at atoms other than the lanthanide and Pt differed by up to a quarter, and small ones and their asymmetries by more.", "Any hyperfine field from the 4f moments of Dy is left out.", "The remaining notes are on the crystal's structure and ground state.", "Dy is calculated as trivalent, with its 4f electrons held in the core, so their moment and levels are left out. Its PAW file is pslibrary's, regenerated with an added f projector that was set by agreement with VASP.", "The ground state's values with spin–orbit coupling are our DFT code's without it, plus the changes that VASP finds in r²SCAN, since our DFT code can't add it with our PAW files that hold 4f electrons in the core."], "caution": "Some of these results are doubtful; see the notes after them.", "values": {"sites": {"Dy": {"Vzz_1e21_V_per_m2": null}, "Os": {"Vzz_1e21_V_per_m2": 17.9, "asymmetry": 0.0, "Vzz_axis": "along c", "isotope": "189Os", "quadrupole_coupling_size_MHz": 372, "highest_NQR_line_MHz": 186}, "Si": {"Vzz_1e21_V_per_m2": 1.73, "asymmetry": 0.0}}}, "structure": {"cell": {"a": 4.157, "c": 9.605}, "sites": [["Dy", "2a", 0, 0, 0], ["Os", "4d", 0, 0.5, 0.25], ["Si", "4e", 0, 0, 0.3711]], "relaxed_in": "r²SCAN", "starting_structure": "a calculated one from the Materials Project"}, "ground_state": {"method": "r²SCAN", "program": "our DFT code", "energy_above_hull_meV_per_atom": 0, "magnetic_order_without_4f_moments": "none"}, "notes_on_the_results": {"notes": ["In 10²¹ V/m², Vzz comes out as −20.1 (asymmetry 0.00) at Dy. That isn't given as a value, since the 4f electrons are frozen as a round shell, which leaves out their own gradient.", "By Löwdin's projections in our DFT code, Os's d orbitals hold 7.27 electrons, and dxy + dx²−y² − (dxz + dyz)/2 − dz² is −0.17, with z along the axis of Vzz. These counts move charge from anions to cations, so they compare only between sites with like neighbours, and to about 0.03 electron. A positive imbalance makes Vzz more positive, but uneven p orbitals, which aren't counted, often outweigh it.", "At Si, a coarser mesh of k-points may change the gradient by up to a quarter, or by 0.04 × 10²¹ V/m² where it is small."]}, "run_times": {"this_property": ["Our DFT code, r²SCAN single point with electric field gradients (5 atoms, 4,800 k-points): 76 s on 4 vCPUs (Intel Xeon).", "Our DFT code, r²SCAN single point with electric field gradients on a coarser k-mesh as a check (5 atoms, 2,304 k-points): 26 s on 4 vCPUs (Intel Xeon).", "Our DFT code, r²SCAN single point (5 atoms, 1,125 k-points): 9 s on 4 vCPUs (AMD EPYC).", "Together these used 7.4 vCPU-minutes."]}}